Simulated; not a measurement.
{"formula": "Pu5Ru3", "space_group": "I4/mcm", "property": "magnetic ground state among collinear orders", "method": {"name": "r²SCAN", "program": "dft", "known_error": "On compounds of Ce, Yb and the actinides in our tests, it told rightly whether a magnet has a net moment or is an antiferromagnet in 29 of 41, and gave moments to 30 of 43 that have no magnetic order."}, "notes": ["The moments are spins alone, and a site's is that within a sphere whose radius is about 0.4 of its atom's shortest bond.", "A label such as Pu1 counts that element's sites, in the structure's order.", "The values with spin–orbit coupling rest on a further run, with no atom moved and the spins started along c. All the others leave it out. A small change in an actinide's spin doesn't show that the coupling matters little.", "The polarisation is averaged over about 0.1 eV.", "A partly filled 5f shell has several states in r²SCAN, and a calculation can end in one that is up to 0.1 eV per atom above the lowest, with another gap and another ranking of the magnetic orders. In our tests, r²SCAN's volumes for metals with moments on plutonium ran from 6% too small to 10% too large.", "The moments on plutonium are the spins alone, without the orbital moment, which opposes the spin and is usually as large or larger. The real moments on plutonium, and their order, may be quite different, and in many such metals they vanish. With five 5f electrons plutonium's real moment is about 1 μB at most, and with six it is zero, so a larger spin here doesn't mean a larger real moment.", "DFT can miss strong correlation in the 5f bands of plutonium, so the real states at the Fermi level may be quite different.", "r²SCAN can give a metal moments that are too large, or that the real one lacks, and can choose the wrong order."], "caution": "Some of these results are doubtful; see the notes after them.", "values": {"magnetic_order": "ferrimagnetic", "kind_of_order_is_decided_in_this_method": false, "net_moment_μB_per_formula_unit": 25.87, "magnetisation_T": 1.72, "site_moments_μB": {"Pu1": 4.83, "Pu2": 4.79, "Ru1": -0.49, "Ru2": -0.67}, "spin_polarisation_at_fermi_level_percent": 69, "with_spin_orbit": {"sizes_of_spin_moments_μB": {"Pu": 4.5, "Ru": {"from": 0.46, "to": 0.63}}, "net_spin_moment_μB_per_formula_unit": 24.22}, "without_it_on_the_same_k_points": {"sizes_of_spin_moments_μB": {"Pu": 4.8, "Ru": {"from": 0.49, "to": 0.67}}, "net_spin_moment_μB_per_formula_unit": 25.9}, "list_of_orders": [{"order": "parallel spins on Pu1 and Pu2 with Ru2 opposed", "energy_meV_per_magnetic_atom": 0}, {"order": "spins opposed in none of the Pu2–Pu2 pairs at 3.03 Å, none of the Pu1–Pu1 pairs at 3.06 Å, all of the Pu2–Pu2 pairs at 3.49 Å, all of the Pu1–Pu2 pairs at 3.55 Å and none of the Pu2–Pu2 pairs at 3.57 Å", "energy_meV_per_magnetic_atom": 14.6}, {"order": "spins opposed in none of the Pu2–Pu2 pairs at 3.03 Å, all of the Pu1–Pu1 pairs at 3.06 Å, none of the Pu2–Pu2 pairs at 3.49 Å, half of the Pu1–Pu2 pairs at 3.55 Å and none of the Pu2–Pu2 pairs at 3.57 Å", "energy_meV_per_magnetic_atom": 26}, {"order": "spins opposed in all of the Pu2–Pu2 pairs at 3.03 Å, all of the Pu1–Pu1 pairs at 3.06 Å, half of the Pu2–Pu2 pairs at 3.49 Å, half of the Pu1–Pu2 pairs at 3.55 Å and half of the Pu2–Pu2 pairs at 3.57 Å", "energy_meV_per_magnetic_atom": 58}]}, "structure": {"cell": {"a": 10.71, "c": 6.111}, "sites": [["Pu", "4b", 0, 0.5, 0.25], ["Pu", "16k", 0.086, 0.2136, 0], ["Ru", "4a", 0, 0, 0.25], ["Ru", "8h", 0.1572, 0.6572, 0]], "relaxed_in": "r²SCAN", "starting_structure": "a measured one from the Crystallography Open Database"}, "ground_state": {"method": "r²SCAN", "program": "dft", "energy_above_hull_meV_per_atom": 3}, "notes_on_the_results": {"notes": ["By their coarse meshes of k-points, the list's energies can be several meV off.", "Its volume ends 6% larger and its cell's c ends 7% longer than in the measured structure from which it began, which is beyond the usual error.", "The magnetic order is undecided, since the lowest states are too close to rank with confidence. One of them has opposed spins and no net moment, and the values are for another.", "This is the lowest state found from 15 collinear starts. The list's distances and energies, per Pu, are from rougher runs with fewer k-points, on the structure relaxed from parallel spins. With the two compared states relaxed and with the full k-points, the best other state whose large spins aren't parallel lies 2.8 meV per Pu higher. The list leaves out further states, from +49 up."]}}